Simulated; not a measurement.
{"formula": "Zr4GaGe", "space_group": "P4/mcc", "property": "orbital make-up of the electronic states", "method": {"name": "r²SCAN, with Löwdin's projections of the states", "program": "our DFT code", "known_error": "In our tests on 61 crystals, our DFT code and VASP agreed within 0.05 eV on a centre and 1 point on a share nine times in ten, but another choice of orbitals often changes a share by 10 to 60% of itself, and typically moves a centre by 0.1 eV, or by 0.3 for an early metal's d and 0.7 for a metal's p."}, "notes": ["Our DFT code projects the states on free atoms' orbitals, made orthogonal by Löwdin's method, and our own script averages over energy, so counts and shares are approximate.", "A shell's centre is the mean energy of the middle 80% of its filled states, over all its element's atoms, and its marks are the means around their 10% and 90% points. Its count includes its share of the bonds, so a formally empty shell has one too.", "Energies are from the Fermi level, and states are counted down to −17 eV. A shell may have gaps between its marks, so its centre is a mean and needn't be a level. Weight in a distant band can pull a mark far out, and the centre too.", "Densities of states are of both spins, and are converged to about 5%, except beside narrow peaks and in dips. Those at the Fermi level are averaged over about 0.1 eV, so beside a steep edge they take in its tail.", "The rest of the states lies in shells that aren't named, such as most elements' outer s, or in no orbital, as between the atoms. Most metals' empty p shells aren't projected on, so their neighbours' counts and shares take in part of that weight."], "values": {"filled_shells": {"Zr 4d": {"electrons_per_atom": 3.0, "centre_eV": -1.22, "lower_mark_eV": -3.9, "upper_mark_eV": -0.3}, "Ga 4s": {"electrons_per_atom": 1.1, "centre_eV": -6.38, "lower_mark_eV": -8.0, "upper_mark_eV": -2.7}, "Ga 4p": {"electrons_per_atom": 2.5, "centre_eV": -2.03, "lower_mark_eV": -5.5, "upper_mark_eV": -0.5}, "Ge 4s": {"electrons_per_atom": 1.3, "centre_eV": -8.81, "lower_mark_eV": -10.5, "upper_mark_eV": -4.6}, "Ge 4p": {"electrons_per_atom": 3.0, "centre_eV": -2.8, "lower_mark_eV": -5.8, "upper_mark_eV": -1.0}}, "states_at_the_fermi_level_per_eV_per_atom": 0.74, "mean_states_per_eV_per_atom_in_ranges_from_the_fermi_level": {"−1.5 to 0 eV": 1.21, "−0.3 to 0 eV": 0.81, "0 to 0.3 eV": 0.58, "0 to 1.5 eV": 0.52}, "shares_at_the_fermi_level_percent": {"Zr 4d": 77, "Ga 4p": 8, "Ge 4p": 4, "the rest": 11}, "states_at_the_fermi_level_per_eV_per_atom_of_its_element": {"Zr 4d": 0.85, "Ga 4s": 0.015, "Ga 4p": 0.34, "Ge 4s": 0.014, "Ge 4p": 0.17}}, "structure": {"cell": {"a": 6.687, "c": 5.418}, "sites": [["Zr", "8m", 0.1554, 0.3458, 0], ["Ga", "2a", 0, 0, 0.25], ["Ge", "2c", 0.5, 0.5, 0.25]], "relaxed_in": "r²SCAN", "starting_structure": "a calculated one from the Alexandria database"}, "ground_state": {"method": "r²SCAN", "program": "our DFT code", "energy_above_hull_meV_per_atom": 9, "magnetic_order": "none"}, "notes_on_the_results": {"notes": ["Within 1.5 eV of the Fermi level the density of states, per eV and atom and averaged over about 0.1 eV, is highest (1.78) at −0.60 eV. It stays above half of that from −1.33 to −0.23 eV. Within 1.5 eV of the Fermi level it is lowest (0.34) at +0.50 eV.", "The remaining notes are on the crystal's structure and ground state.", "The crystal lies 9 meV per atom above another structure of this formula, one built by analogy with a form of Hf₄GaGe, in space group I422."]}, "run_times": {"this_property": ["Our DFT code, r²SCAN single point with density of states (12 atoms, 252 k-points, 1,200-point k-mesh for the density of states): 30 s on 16 vCPUs (AMD EPYC)."]}}